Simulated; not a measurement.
{"material": "amorphous Ga₂O₃", "defect": "Cl in place of O", "method": "These results are calculated by density functional theory, in the hybrid HSE06 unless a key names another functional. The film is modelled by 6 periodic cells, with no surface, which were chosen from 8 for a low energy and a wide gap. First the learned potential PET-MAD-S 1.6 quenched them from the melt at about 50 K/ps, with springs to keep hot anions from pairing. r²SCAN then aged each by keeping whichever of over 100 local disturbances lowered it, and r²SCAN+rVV10 relaxed it to zero stress. Plain r²SCAN then relaxed its atoms once more. Each site is a random O atom of a cell. The film only relaxes about the defect, and isn't melted or annealed with it, so an impurity that was there during growth may be bonded otherwise. Our plane-wave PAW DFT code relaxed each charge at fixed volume and spin, first in r²SCAN (500 eV) from distorted starts and from the neighbouring charges' structures, and then in HSE06 (450 eV) from the best of those, at the k-point (¼, ¼, ¼), with Γ too for the band edges. Spin–orbit coupling and zero-point motion are left out. Charged cells have Kumagai and Oba's correction, and vertical levels that of Gake et al., both in our own code, with the film's dielectric constants from perturbation theory in r²SCAN, at Γ in one to three of its cells.", "known_error": "In our tests, mostly on vacancies, H and main-group guests in oxides and nitrides, a site's thermodynamic level in HSE06 moved by 0.05 eV in VASP at the same structures (root mean square), by 0.2 in a cell four times as large, and by 0.2 with 60% more starts, which moved a mean of six sites by 0.1. Most hardly moved, and a few by 1 eV or more. Those starts moved HSE06's vertical levels by 0.4 eV, and formation energies in both HSE06 and r²SCAN by 0.2, apart from two sites in Si₃N₄. Where we compared them, HSE06's gaps of such cells lay from about 1.5 eV under measured ones (SiO₂ and AlN) to about 1 over (Nb₂O₅), so whether a level near an edge is in a real film's gap isn't settled.", "check_against_measurements": "In HSE06, eleven vertical levels in amorphous oxides were 0.9 eV from measured absorption, photoemission and detrapping energies (root mean square), which misses our bar of 0.6, though an absorption also has the attraction that these leave out. The error in a change was 1.2 eV, against 2.1 for predicting none. HSE06's thermodynamic levels in two silicate glasses failed against redox potentials in melts: under 80% of pairs were in order, and changes were worse than predicting none. A melt compensates each charge and these cells don't, and the errors follow the defect's charge, by about 1 eV for each unit.", "warnings": [], "definitions": "A level is the Fermi level at which two relaxed charges are equal in energy, whatever barrier lies between them. A vertical level keeps the atoms of its first charge, and has no attraction between electron and hole. Each method's edges are its own highest filled and lowest empty levels of the same cell with nothing added. They can be tail states, and they and the film's own traps can lie on the miscoordinated atoms that a fast quench leaves. U is the level at which a charge gains an electron less that at which it loses one. It is given only at sites where every carrier is on or beside the defect, so its mean needn't be the difference of the mean levels. A carrier counts as spread if under about half of it lies in a sphere of 15 atoms' volume. So small a cell can't hold a shallow, hydrogen-like state. A state with no unpaired electron is spin-restricted. Each method has its own state of each charge, which is the lowest that it found, except that one with a spread carrier has to be 0.7 eV lower to count, and one with a carrier trapped elsewhere 0.5 eV. Charges that weren't tried can be lower, as the film itself can trap further carriers. A bond is any contact within 0.45 Å of the covalent radii's sum that no third atom bridges at over 80°. Formation energies have the Fermi level at the method's own valence edge, and exchange atoms with Cl₂ molecules and O₂ molecules. They leave out what the glass itself gained, where undoing the defect shows a gain.", "charges_tried": ["+1", "0", "−1"], "sites": 6, "levels": [{"charges": "+1/0", "above_valence_edge_in_hse06_ev": {"mean": 4.13, "standard_deviation": 0.17, "sites": 3}, "below_conduction_edge_in_hse06_ev": {"mean": -0.35, "standard_deviation": 0.13, "sites": 3}, "above_valence_edge_by_site_in_hse06_ev": [4.3, 4.13, null, null, 3.96, null], "above_valence_edge_where_all_carriers_are_on_or_beside_the_defect_in_hse06_ev": {"mean": 4.13, "sites": 1}, "above_valence_edge_in_r2scan_ev": {"mean": 3.11, "standard_deviation": 0.35, "sites": 2}, "notes_on_hse06": ["At 3 of the 6 sites it lies above the conduction edge, so charge 0 is at best metastable.", "At 3 of the 6 sites there is no value, as a carrier is spread over the cell at charge 0.", "At 2 of the 6 sites a carrier lies mainly on the film's atoms beyond the defect's first neighbours at charge 0, in a trap that the film has anyway or that the defect made.", "At 1 of the 6 sites the spin changes on the atoms beside the Cl, and hardly on the Cl itself."]}, {"charges": "0/−1", "above_valence_edge_in_hse06_ev": {"mean": 3.36, "standard_deviation": 0.45, "sites": 3}, "below_conduction_edge_in_hse06_ev": {"mean": 0.42, "standard_deviation": 0.4, "sites": 3}, "above_valence_edge_by_site_in_hse06_ev": [3.76, 3.44, null, null, 2.88, null], "above_valence_edge_in_r2scan_ev": {"mean": 2.51, "standard_deviation": 0.73, "sites": 2}, "notes_on_hse06": ["At 2 of the 6 sites neither charge is the lowest anywhere in the gap.", "At 2 of the 6 sites a carrier lies mainly on the film's atoms beyond the defect's first neighbours at charge 0 and −1, in a trap that the film has anyway or that the defect made.", "At 2 of the 6 sites there is no value, as a carrier is spread over the cell at charge 0.", "At 1 of the 6 sites a carrier lies mainly on the film's atoms beyond the defect's first neighbours at charge −1, in a trap that the film has anyway or that the defect made.", "At 1 of the 6 sites there is no value, as a carrier is spread over the cell at charge 0 and −1."]}, {"charges": "+1/−1", "above_valence_edge_in_hse06_ev": {"mean": 3.88, "standard_deviation": 0.29, "sites": 5}, "below_conduction_edge_in_hse06_ev": {"mean": -0.12, "standard_deviation": 0.29, "sites": 5}, "above_valence_edge_by_site_in_hse06_ev": [4.03, 3.78, 4.1, 4.09, 3.42, null], "above_valence_edge_in_r2scan_ev": {"mean": 2.99, "standard_deviation": 0.34, "sites": 5}, "notes_on_hse06": ["At 5 of the 6 sites a carrier lies mainly on the film's atoms beyond the defect's first neighbours at charge −1, in a trap that the film has anyway or that the defect made.", "At 4 of the 6 sites it lies above the conduction edge, so charge −1 is at best metastable.", "At 1 of the 6 sites there is no value, as a carrier is spread over the cell at charge −1."]}], "vertical_levels": [{"from_charge": "0", "to_charge": "+1", "above_valence_edge_in_hse06_ev": {"mean": 2.58, "sites": 1}, "below_conduction_edge_in_hse06_ev": {"mean": 1.14, "sites": 1}, "above_valence_edge_by_site_in_hse06_ev": [null, 2.58, null, null, null, null], "notes_on_hse06": ["At 5 of the 6 sites there is no value, as a carrier lay away from the defect, the orbital nearest the gap wasn't the defect's, the changed state wasn't found on it, or a calculation failed. The mean leaves such sites out."]}], "states_in_hse06": [{"charge": "+1", "sites_where_it_is_the_lowest_of_the_charges_tried_somewhere_in_the_gap": 6, "sites_by_unpaired_electrons": {"0": 6}, "bonds_of_the_added_Cl": {"Ga": {"mean_number": 2.8, "mean_length_angstrom": 2.39}}, "formation_energy_in_hse06_ev": {"mean": -0.43, "standard_deviation": 0.9, "sites": 6}, "formation_energy_in_r2scan_ev": {"mean": 0.37, "standard_deviation": 0.95, "sites": 6}}, {"charge": "0", "sites_by_where_its_carriers_lie": {"some spread over the cell": 3, "some trapped elsewhere in the film": 2, "on or beside the defect": 1}, "sites_where_it_is_the_lowest_of_the_charges_tried_somewhere_in_the_gap": 0, "sites_by_unpaired_electrons": {"1": 3}, "sites_by_element_with_most_spin": {"Ga": 3}, "the_guests_spin_and_bonds_are_of": "the 1 of these sites with no carrier elsewhere", "spin_on_the_added_Cl_where_the_state_has_unpaired_electrons": {"mean": 0.12, "sites": 1}, "bonds_of_the_added_Cl": {"Ga": {"mean_number": 2.0, "mean_length_angstrom": 2.48}}, "formation_energy_in_hse06_ev": {"mean": 4.16, "standard_deviation": 0.85, "sites": 3}, "formation_energy_in_r2scan_ev": {"mean": 4.38, "standard_deviation": 0.87, "sites": 2}}, {"charge": "−1", "sites_by_where_its_carriers_lie": {"some trapped elsewhere in the film": 5, "some spread over the cell": 1}, "sites_where_it_is_the_lowest_of_the_charges_tried_somewhere_in_the_gap": 1, "sites_by_unpaired_electrons": {"0": 5}, "bonds_of_the_added_Cl": {"Ga": {"mean_number": 2.2, "mean_length_angstrom": 2.44}}, "formation_energy_in_hse06_ev": {"mean": 7.23, "standard_deviation": 0.95, "sites": 5}, "formation_energy_in_r2scan_ev": {"mean": 6.24, "standard_deviation": 1.02, "sites": 5}}], "film": {"cells": 6, "atoms_in_a_cell": {"Ga": 42, "O": 63}, "atoms_of_all_its_cells_by_number_of_bonds_in_r2scan": {"Ga": {"4": 111, "5": 120, "6": 21}, "O": {"2": 10, "3": 322, "4": 46}}, "density_in_r2scan_rvv10_g_per_cm3": 5.35, "static_dielectric_constant_in_r2scan": 11.3, "electronic_dielectric_constant_in_r2scan": 3.55, "gap_in_hse06_ev": 3.75, "gap_in_r2scan_ev": 2.55, "cells_found_to_trap_one_hole_stably_with_nothing_added_in_hse06": "6 of 6", "level_of_that_hole_above_valence_edge_in_hse06_ev": {"mean": 0.84, "standard_deviation": 0.19, "sites": 6}, "cells_found_to_trap_one_electron_stably_with_nothing_added_in_hse06": "0 of 6"}, "run_times": ["a batch of r²SCAN relaxations in our DFT code, 77 runs (105 atoms): 14 to 733 s each on 16 vCPUs (AMD EPYC, Intel Xeon).", "a batch of r²SCAN single points in our DFT code, 6 runs (105 atoms): 9 to 13 s each on 16 vCPUs (AMD EPYC).", "a batch of HSE06 relaxations in our DFT code, 37 runs (2 to 105 atoms): 10 to 1,112 s each on 16 vCPUs (AMD EPYC).", "a batch of HSE06 single points in our DFT code, 7 runs (105 atoms): 29 to 102 s each on 16 vCPUs (AMD EPYC)."]}